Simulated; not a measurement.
{"material": "amorphous SiO₂/largely crystalline HfO₂ with an oxide layer of 75% Mg and 25% Ba", "family": "dipole layers between amorphous silica and largely crystalline hafnia", "design": {"dopant": "Mg", "codopant": "Ba", "share": 25}, "added_cations_1e14_per_cm2": {"Ba": 1.81, "Mg": 5.44}, "method": "Learned potentials made this structure. NEP89 quenched the two films, and PET-MAD relaxed them, and then, with every mass set to 25 u, melted the middle of the stack at 5000 K, held it at 3200 K for 4.5 ps, cooled it to 1400 K in 9 ps and then to 100 K, and relaxed it. r²SCAN at 500 eV (PAW, Γ point, dipole correction) then relaxed it for up to 12 steps, towards 0.12 eV/Å. Atoms tagged 0 stayed where the potentials put them, and those tagged 2 moved as one body. The undoped stacks' and crystalline oxides' values were calculated beforehand in the DFT code, with the same PAW files. A threshold shift is the vacuum step of a blank, which is the same stack with a layer of HfO₂, less this stack's.", "check_against_measurements": "This method missed its check: for six elements, differences between mean shifts were 0.32 V off, where 0.25 was allowed and predicting no change gives 0.44. That supports a large change's direction, and not its size. The other quantities are unchecked. No measured shift was compared for Ba.", "limits": "There is no silicon channel, gate metal or fixed charge, and the layer was put at the interface by hand. The potentials have no explicit long-range electrostatics. PET-MAD's energies favour large dipoles more than r²SCAN's do, so it probably exaggerates differences between layers. The slab's free faces can set its gap. The melt's height is fixed by an assumed volume for each oxide, which the added thickness mostly repeats.", "note": "This is one small glass. Its step scatters from glass to glass by 0.6 to 1.2 V, depending on the layer, so only the mean of many is a prediction. A state's shares are as the DFT code divides it among the atoms, and another division would give other shares.", "zero_of_the_shifts": "The blank only adds HfO₂ to HfO₂, which should shift nothing, yet its vacuum step lies 0.26 ± 0.05 V from that of the stack with no layer, for an unknown cause. So the zero of these shifts is unsure by about that much, and those from the blank were mostly more negative than the measured ones.", "threshold_shift_of_all_cells_V": {"mean": -0.705, "standard_error": 0.079, "cells": 128, "mean_from_the_stack_with_no_layer": -0.441}, "r2SCAN": {"vacuum_step_hafnia_less_silica_eV": -0.014, "slab_gap_eV": 3.753, "highest_filled_state_shares": {"Si": 0.0, "O": 0.95, "Hf": 0.05, "Mg": 0.0, "Ba": 0.0}, "lowest_empty_state_shares": {"Si": 0.15, "O": 0.63, "Hf": 0.01, "Mg": 0.18, "Ba": 0.02}, "threshold_shift_V": -1.591, "largest_force_left_eV_per_angstrom": 0.134, "dopants": {"Ba": {"effective_coordination_number": 7.86, "oxygen_bond_angstrom": 2.88, "share_of_its_oxygens_on_Si": 0.76, "share_of_its_oxygens_on_Hf": 0.47}, "Mg": {"effective_coordination_number": 3.95, "oxygen_bond_angstrom": 1.985, "share_of_its_oxygens_on_Si": 0.53, "share_of_its_oxygens_on_Hf": 0.58}}, "Si_O_Si_bridges": 40, "oxygens_on_one_Si": 16, "O_O_bonds": 0}, "structure_from_the_learned_potentials": {"cell_angstrom": [10.5, 10.5, 29.0], "elements": "Si Si O O Si O O Si O Si Si Si O O O O Si Si O O O O Si O O O O O Si O Si O O O O O Si O Si O Si O O O O O O O O O Si O Si Si Si Si O Si O O O O O Si Si O O O O O O Si O Hf O Hf O O O O O O O O O Hf O Hf Hf O O O O O O Hf Hf O Hf Hf O O O O O O Hf Hf O Hf Hf Hf O O Hf O Hf O O Hf O Hf O O Hf Hf O Hf O O O O O O Hf O O O O Hf O Hf O O Mg O O Mg Ba Mg Mg O Ba O O Mg O Mg O O", "tags": "0110000100011010001011010101101001010110101110000001011100011110110101012221211111212112122112121111211222211121222122222222121122211122112211111111111111111111", "positions_angstrom": [[4.136, 7.156, 6.594], [7.922, 9.407, 15.206], [7.834, 2.588, 11.48], [8.192, 3.64, 8.912], [0.783, 10.255, 6.246], [3.46, 0.611, 9.278], [5.888, 6.121, 8.812], [2.735, 6.452, 10.979], [10.328, 5.417, 8.19], [1.398, 2.364, 6.739], [1.23, 7.497, 6.165], [6.314, 5.445, 12.312], [7.134, 9.229, 13.798], [1.045, 3.868, 6.315], [5.356, 0.201, 11.213], [9.166, 0.664, 9.111], [3.33, 0.616, 7.67], [4.938, 7.411, 9.209], [5.589, 4.668, 11.07], [4.761, 0.127, 7.131], [4.079, 2.527, 17.469], [1.695, 9.481, 15.691], [5.347, 4.935, 7.79], [2.906, 0.572, 11.986], [4.253, 4.158, 8.699], [8.724, 2.583, 14.085], [7.31, 9.97, 7.347], [1.469, 6.687, 10.032], [8.99, 6.362, 11.239], [4.71, 5.647, 6.474], [8.808, 3.357, 10.412], [0.608, 2.029, 8.12], [0.932, 1.259, 5.61], [0.876, 0.179, 10.266], [3.703, 7.352, 8.152], [3.005, 4.85, 11.0], [5.804, 9.42, 7.415], [6.315, 1.743, 13.701], [0.449, 9.671, 14.716], [8.168, 1.87, 6.965], [0.095, 1.282, 9.489], [9.794, 10.191, 6.842], [7.219, 8.172, 16.057], [7.904, 0.475, 15.736], [2.215, 6.982, 12.41], [0.265, 6.257, 5.721], [1.03, 7.616, 7.794], [5.348, 8.243, 6.347], [2.071, 10.156, 7.264], [5.714, 8.797, 8.919], [7.937, 3.423, 7.338], [10.251, 2.571, 10.473], [8.584, 0.428, 7.589], [4.003, 0.886, 10.808], [4.286, 4.032, 10.345], [0.83, 7.19, 13.266], [6.418, 3.913, 7.162], [10.377, 4.962, 6.628], [2.784, 7.264, 5.737], [4.126, 7.24, 10.626], [9.967, 6.801, 12.46], [9.252, 4.786, 11.033], [7.064, 4.312, 13.222], [0.256, 6.779, 8.959], [3.13, 2.468, 16.14], [7.428, 6.496, 11.677], [2.973, 2.084, 7.041], [9.46, 7.18, 9.888], [0.846, 8.879, 5.394], [0.876, 6.498, 14.672], [8.918, 4.305, 6.384], [7.479, 2.723, 13.091], [3.585, 0.362, 23.542], [10.205, 7.36, 22.078], [6.071, 2.11, 21.778], [8.662, 5.539, 19.465], [6.069, 5.609, 21.785], [6.833, 1.9, 17.942], [6.202, 3.652, 16.081], [1.646, 1.817, 16.461], [9.528, 8.994, 15.115], [7.227, 8.81, 18.592], [0.82, 9.108, 21.786], [5.231, 6.504, 16.105], [0.818, 5.611, 21.791], [9.982, 2.102, 15.586], [10.048, 3.958, 19.972], [2.292, 2.111, 23.17], [6.251, 0.106, 18.677], [8.834, 3.859, 23.546], [8.794, 2.115, 21.582], [4.912, 7.554, 19.715], [4.752, 3.687, 19.842], [3.547, 2.117, 21.586], [10.26, 0.559, 19.99], [10.205, 3.86, 22.075], [3.585, 2.175, 19.473], [1.921, 7.001, 19.423], [0.864, 0.866, 18.308], [8.655, 2.255, 19.429], [6.07, 9.109, 21.783], [0.824, 8.866, 13.276], [7.531, 3.832, 19.552], [3.546, 9.108, 21.589], [3.583, 3.859, 23.544], [8.792, 5.609, 21.59], [2.291, 5.609, 23.175], [3.664, 9.786, 15.962], [0.3, 0.731, 14.298], [9.083, 9.258, 19.389], [2.291, 9.108, 23.173], [3.156, 8.485, 19.418], [8.834, 0.362, 23.536], [8.832, 7.36, 23.548], [7.54, 9.108, 23.171], [7.087, 5.902, 18.175], [10.208, 0.36, 22.069], [6.392, 3.858, 23.596], [3.542, 5.609, 21.588], [7.542, 2.111, 23.166], [3.582, 7.359, 23.543], [4.958, 0.36, 22.072], [6.395, 0.362, 23.596], [1.142, 3.858, 23.602], [1.276, 5.111, 18.979], [7.54, 5.608, 23.173], [2.287, 4.946, 17.438], [6.164, 1.676, 15.89], [1.145, 0.361, 23.596], [1.142, 7.362, 23.606], [6.392, 7.36, 23.598], [0.21, 3.819, 15.207], [2.532, 10.45, 18.815], [10.228, 9.748, 17.864], [4.954, 3.859, 22.071], [8.794, 9.106, 21.588], [9.573, 7.373, 19.938], [1.739, 2.727, 19.154], [0.82, 2.112, 21.783], [4.955, 7.358, 22.072], [7.837, 0.435, 19.803], [5.87, 7.425, 17.744], [10.042, 5.527, 17.979], [3.96, 8.474, 17.519], [1.589, 9.767, 11.692], [4.478, 9.186, 14.347], [4.804, 0.466, 19.93], [6.026, 3.855, 18.241], [8.769, 5.75, 15.744], [5.768, 7.726, 14.56], [5.701, 10.353, 13.053], [9.676, 2.091, 17.619], [1.675, 2.701, 12.701], [5.371, 6.131, 13.408], [3.973, 1.304, 15.295], [1.666, 5.023, 15.674], [3.177, 3.776, 15.122], [4.976, 4.87, 15.124], [4.019, 2.557, 10.88], [5.46, 10.459, 16.825]]}, "structure_after_r2SCAN": {"cell_angstrom": [10.5, 10.5, 29.0], "elements": "Si Si O O Si O O Si O Si Si Si O O O O Si Si O O O O Si O O O O O Si O Si O O O O O Si O Si O Si O O O O O O O O O Si O Si Si Si Si O Si O O O O O Si Si O O O O O O Si O Hf O Hf O O O O O O O O O Hf O Hf Hf O O O O O O Hf Hf O Hf Hf O O O O O O Hf Hf O Hf Hf Hf O O Hf O Hf O O Hf O Hf O O Hf Hf O Hf O O O O O O Hf O O O O Hf O Hf O O Mg O O Mg Ba Mg Mg O Ba O O Mg O Mg O O", "tags": "0110000100011010001011010101101001010110101110000001011100011110110101012221211111212112122112121111211222211121222122222222121122211122112211111111111111111111", "positions_angstrom": [[4.136, 7.156, 6.594], [8.053, 9.728, 14.947], [8.027, 2.804, 11.553], [8.192, 3.64, 8.912], [0.783, 10.255, 6.246], [3.46, 0.611, 9.278], [5.888, 6.121, 8.812], [2.71, 6.457, 10.989], [10.328, 5.417, 8.19], [1.398, 2.364, 6.739], [1.23, 7.497, 6.165], [6.297, 5.732, 12.155], [7.283, 9.567, 13.532], [1.045, 3.868, 6.315], [5.664, 0.444, 10.928], [9.166, 0.664, 9.111], [3.33, 0.616, 7.67], [4.938, 7.411, 9.209], [5.591, 4.753, 11.048], [4.761, 0.127, 7.131], [4.197, 2.886, 17.093], [1.849, 9.796, 15.4], [5.347, 4.935, 7.79], [3.251, 0.474, 11.936], [4.253, 4.158, 8.699], [8.309, 3.029, 14.444], [7.31, 9.97, 7.347], [1.442, 6.658, 10.036], [8.925, 6.607, 11.092], [4.71, 5.647, 6.474], [8.88, 3.554, 10.387], [0.608, 2.029, 8.12], [0.932, 1.259, 5.61], [0.908, 0.434, 10.409], [3.703, 7.352, 8.152], [3.016, 4.868, 10.994], [5.804, 9.42, 7.415], [6.246, 2.127, 13.433], [0.533, 9.892, 14.51], [8.168, 1.87, 6.965], [0.055, 1.385, 9.517], [9.794, 10.191, 6.842], [7.289, 8.534, 15.788], [8.099, 0.773, 15.497], [2.149, 6.957, 12.406], [0.265, 6.257, 5.721], [1.03, 7.616, 7.794], [5.348, 8.243, 6.347], [2.071, 10.156, 7.264], [5.714, 8.797, 8.919], [7.937, 3.423, 7.338], [10.29, 2.758, 10.388], [8.584, 0.428, 7.589], [4.198, 0.941, 10.705], [4.302, 4.08, 10.341], [0.736, 7.37, 13.154], [6.418, 3.913, 7.162], [10.377, 4.962, 6.628], [2.784, 7.264, 5.737], [4.092, 7.268, 10.611], [9.861, 7.077, 12.324], [9.243, 5.04, 10.887], [7.238, 4.74, 13.033], [0.256, 6.779, 8.959], [3.234, 2.836, 15.786], [7.34, 6.776, 11.405], [2.973, 2.084, 7.041], [9.453, 7.366, 9.736], [0.846, 8.879, 5.394], [0.669, 6.716, 14.569], [8.918, 4.305, 6.384], [7.464, 3.12, 13.048], [3.804, 0.954, 23.18], [10.424, 7.952, 21.717], [6.29, 2.702, 21.417], [8.877, 6.11, 19.115], [6.288, 6.201, 21.424], [7.071, 2.45, 17.579], [6.175, 4.21, 15.822], [1.756, 2.198, 16.125], [9.625, 9.196, 14.901], [7.409, 9.356, 18.243], [1.039, 9.7, 21.424], [5.274, 6.971, 15.919], [1.037, 6.202, 21.43], [9.996, 2.305, 15.346], [10.264, 4.541, 19.61], [2.511, 2.703, 22.809], [6.439, 0.649, 18.301], [9.053, 4.451, 23.185], [9.014, 2.707, 21.221], [5.107, 8.092, 19.428], [4.932, 4.282, 19.43], [3.766, 2.709, 21.225], [10.435, 1.11, 19.646], [10.424, 4.452, 21.714], [3.798, 2.75, 19.13], [2.136, 7.483, 18.986], [1.079, 1.425, 18.015], [8.838, 2.811, 19.104], [6.289, 9.701, 21.422], [0.904, 9.024, 13.096], [7.74, 4.393, 19.244], [3.765, 9.7, 21.228], [3.802, 4.451, 23.183], [9.011, 6.201, 21.228], [2.51, 6.2, 22.814], [3.806, 10.249, 15.647], [0.279, 0.93, 14.046], [9.259, 9.837, 19.016], [2.51, 9.7, 22.812], [3.329, 8.999, 19.114], [9.053, 0.954, 23.175], [9.051, 7.952, 23.187], [7.759, 9.7, 22.81], [7.269, 6.403, 17.85], [10.427, 0.952, 21.708], [6.612, 4.45, 23.235], [3.762, 6.201, 21.227], [7.761, 2.703, 22.805], [3.801, 7.951, 23.182], [5.177, 0.952, 21.71], [6.614, 0.954, 23.235], [1.362, 4.45, 23.241], [1.438, 5.606, 18.543], [7.759, 6.2, 22.812], [2.391, 5.347, 16.976], [6.37, 2.227, 15.596], [1.364, 0.953, 23.235], [1.361, 7.954, 23.244], [6.611, 7.952, 23.237], [0.29, 3.853, 14.506], [2.665, 10.919, 18.54], [10.337, 10.413, 17.443], [5.173, 4.451, 21.71], [9.013, 9.698, 21.227], [9.791, 7.957, 19.54], [1.94, 3.275, 18.803], [1.039, 2.704, 21.422], [5.174, 7.95, 21.711], [8.002, 0.992, 19.452], [6.026, 7.927, 17.484], [10.184, 6.015, 17.571], [4.189, 9.061, 17.267], [1.81, 9.85, 11.581], [4.623, 9.536, 14.098], [5.01, 1.056, 19.553], [6.259, 4.453, 17.926], [8.628, 6.013, 15.441], [5.855, 8.074, 14.33], [5.829, 10.673, 12.831], [9.882, 2.697, 17.321], [1.895, 2.701, 12.639], [5.361, 6.442, 13.225], [4.002, 1.698, 14.884], [1.524, 5.156, 15.309], [3.203, 4.134, 14.768], [4.807, 5.362, 15.029], [4.055, 2.596, 10.825], [5.624, 11.026, 16.447]]}, "run_times": ["melt and quench of 2 cells with the learned potential PET-MAD, 64 runs (160 atoms): 1,922 to 4,741 s each on 4 vCPUs (AMD EPYC, Intel Xeon).", "r²SCAN relaxation, 128 runs (160 atoms): 96 to 1,049 s each on 16 vCPUs (AMD EPYC, Intel Xeon).", "HSE06 single point, 4 runs (160 atoms): 416 to 700 s each on 16 vCPUs (AMD EPYC, Intel Xeon)."]}